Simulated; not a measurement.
{"formula": "Si", "space_group": "Fd-3m", "property": "a calculation that gave no result", "of": {"calculation": "a search for hops corrected by DFT", "settings": {"ion": "Si", "by": "interstitial", "charge": 0, "directions": 1}}, "method": {"name": "a search for hops corrected by DFT, for the crystal as relaxed in r²SCAN", "program": "UPET 0.3.1, and the DFT code"}, "structure": {"origin_choice": 2, "cell": {"a": 5.444}, "sites": [["Si", "8a", 0.125, 0.125, 0.125]], "relaxed_in": "r²SCAN", "starting_structure": "a measured one from the Crystallography Open Database"}, "ground_state": {"method": "r²SCAN", "program": "dft", "energy_above_hull_meV_per_atom": 0, "magnetic_order": "none"}, "notes_on_the_results": {"notes": ["No barrier is given for interstitial Si in a neutral cell, since what the learned potential takes for a saddle is, in DFT, lower than the place that it leads from, so the true saddle wasn't found. The search ran in the learned potential PET-MAD, in a supercell of 54 atoms that repeats every 11.5 Å, with the crystal's lattice held. The supercell is neutral, but its interstitial may pass charge to the crystal's bands, and a real one may be charged. As the potential relaxes it in this supercell, without DFT, the interstitial is at (0.62, 0.12, 0.12), with 10 Si at 2.44 to 2.78 Å. Energies are counted from the interstitial's lowest form, and the potential's values, in the same supercell, are in brackets. Those, and the lengths of the hops, come from structures that the potential relaxed and DFT didn't. The hops calculated in r²SCAN are one of 2.34 Å along ⟨111⟩, with its saddle at −0.13 eV (0.46); one in which 2 atoms move together, by 2.36 and 2.34 Å, at 0.30 eV (0.74). For the lowest interstitial, the saddle at −0.13 eV and the saddle at 0.30 eV, DFT's energy is that of a structure which the potential relaxed and DFT didn't. The potential's own energies, on structures that it relaxed and DFT didn't, give 0.46 eV in this supercell. Taken as they stand, DFT's give a path in all three directions at 0.13 eV above the saddle that has sunk lowest. That figure fails a check, so it may be far off, and doesn't count as a value. For such a defect a potential can be much farther from DFT than for a simple ion in a salt. In the supercell the potential has 0.46 eV for the saddle that limits its own easiest path, and on the same structures, with no atom moved, a second potential, PET-OMat, has 0.65 eV.", "The remaining notes are on the crystal's structure and ground state.", "At its size, the gap in r²SCAN is typically 20 to 40% too narrow, by our tests, and can be under half the real one."]}, "run_times": {"this_calculation": ["The learned potential PET-MAD, relaxations and nudged elastic bands for an interstitial's hops (55 atoms, at least 2 paths, minima and saddles relaxed again with 325 atoms): 3.0 min on 16 vCPUs (AMD EPYC).", "The learned potential PET-MAD, finite-difference Hessian to precondition DFT's steps, 3 runs (55 atoms): 38 to 48 s each on 4 vCPUs (AMD EPYC), summing to 2.2 min.", "r²SCAN single point (55 atoms, 4 k-points, spin-polarised): 26 s on 16 vCPUs (Intel Xeon).", "r²SCAN single point, 2 runs (55 atoms, 4 k-points, spin-polarised): 56 s to 7.5 min each on 4 vCPUs (Intel Xeon).", "Together these used 98 vCPU-minutes."]}}